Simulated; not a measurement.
{"title": "Diffusion of Os through TaC, by Ta vacancies", "series": ["Guests in TaC, on the Ta site", "Os in conducting carbides, on a metal's site"], "method": "Plane-wave PAW DFT in our DFT code, in a neutral periodic cell of the ideal crystal, of fixed size, at 0 K, with no zero-point energy or spin–orbit coupling. The learned potential PET-OMat-S 1.0 proposed starting structures, and gives none of the values. r²SCAN relaxed them with quicker settings: a 2×2×2 k-mesh, a smearing of 0.2 eV, coarser grids, larger cores for a host's late metals, and plane waves that fade out around 390 eV. r²SCAN's energies are single points at those structures, on a 5×5×5 mesh (interpolated from a coarser one) with that cutoff at 570 eV and a search for lower electronic and magnetic states, and are extrapolated from a smearing of 0.1 eV to none. PBEsol, RPBE and optB86b-vdW gave single points on the coarse mesh, with spin only where r²SCAN has moments and with those structures stretched to each one's own lattice, and take r²SCAN's correction for the mesh. Tantalum has 13 valence electrons.", "search": "The potential found 12 forms and tried 87 paths between them. r²SCAN then made 24 relaxations, screened the saddles that could matter by single points, and made 13 climbing-image elastic bands, from bent starts. No saddle's vibrations were calculated. The search allows one vacancy, within 5.7 Å of the guest, and at most one host atom on a wrong site, so it leaves out clusters of vacancies. This is diffusion through the perfect lattice, while in a real film grain boundaries are often much faster.", "definitions": "The migration barrier is the highest saddle of the lowest path found on which the guest can travel without end, over the defect's lowest form. The pair has to travel as a whole, so the vacancy must also get round the guest, or leave it and come back. A binding energy is positive where the two attract. The activation energies are the highest saddle over the lone guest on its site, with and without the cost of making the vacancy, and hold at low temperature while few guests are paired. But where a vacancy costs less than the binding energy, most guests on these sites are paired in equilibrium, so the one with equilibrium vacancies counts from the pair, and equals the migration barrier. Clusters aren't allowed for. A guest that prefers another sort of site has to pay that difference too. A removed host atom goes to a reservoir at either of two limits. Each is where the host meets that pure element (body-centred cubic Ta; diamond) or, if that comes first, where the other element's vacancies cost nothing. Each method has its own limits, which are named as in r²SCAN. These are outer bounds, which ignore antisites, the host's other compounds and any that the guest would form. A relaxation volume is by how much the defect would swell a free crystal, and directions are on the conventional cell's three axes.", "known_errors": "Against measurements, the main method's activation energies with equilibrium vacancies, taken at a pure element's chemical potential or midway between the two and not at these records' narrower limits, were 51% off on average (2.25 eV, and at worst 101% too high, for Mo in MoSi₂) for 10 cases in TiC, ZrC, NbC, NiAl, MoSi₂, TiSi₂, CoSi₂ and TiN, and 9 were too high. That misses our mark for the values. The other functionals erred alike. The cell's size and the search's limits explain a part. The rest, which wasn't tested, is probably that real samples are off stoichiometry, and diffuse by clusters of defects or along boundaries. So diffusion in a real film may be many decades faster. The barrier wasn't checked apart from the other terms. In tests, a final mesh 1.6 times as dense moved 9 barriers by 0.01 eV on average (0.4% of their size, and 0.03 eV at most), and 21 vacancies' formation energies by 0.03 eV on average (1.4% of their size, and 0.13 eV at most). Cells of twice the size moved 14 barriers by 0.09 eV on average (3.0% of their size, and 0.39 eV at most), and 12 vacancies' formation energies by 0.07 eV on average (2.3% of their size, and 0.29 eV at most). VASP in our DFT code's place moved 7 barriers by 0.01 eV on average (0.3% of their size, and 0.02 eV at most), and 4 vacancies' formation energies by 0.01 eV on average (0.3% of their size, and 0.02 eV at most). The search can miss a lower path or form. Of 53 routes that a test searched again, twice as hard and with other potentials, 4 ended with a saddle or a resting form over 0.1 eV lower, and 2 with one that much higher, by up to 23% of the barrier. Binding energies are less sure in proportion. The denser mesh moved 7 of them by 0.03 eV on average (9% of their size, and 0.06 eV at most), and the larger cells moved 10 by 0.04 eV (10%, and 0.14 eV at most).", "host": {"name": "TaC", "structure": "rock salt", "space_group": "Fm-3m (225)", "r²SCAN lattice constants, Å": [4.462, 4.462, 4.462], "r²SCAN bulk modulus, GPa": 336, "supercell": "128 sites, at least 12.62 Å from their images", "formation energy, eV per atom": {"r²SCAN": -0.74, "PBEsol": -0.68, "RPBE": -0.65, "optB86b-vdW": -0.7}, "r²SCAN mean Bader charges, e": {"Ta": 2.0, "C": -2.0}, "r²SCAN chemical potentials, in eV from the pure elements'": {"Ta-rich (where C vacancies cost nothing)": {"Ta": -0.85, "C": -0.63}, "C-rich": {"Ta": -1.48, "C": 0.0}}}, "values": {"migration barrier, eV": {"r²SCAN": 4.69, "PBEsol": 4.94, "RPBE": 4.51, "optB86b-vdW": 4.79}, "vacancy's formation energy, eV": {"against pure Ta": {"r²SCAN": 3.47, "PBEsol": 4.18, "RPBE": 3.37, "optB86b-vdW": 3.87}, "Ta-rich (where C vacancies cost nothing)": {"r²SCAN": 2.63, "PBEsol": 3.24, "RPBE": 2.48, "optB86b-vdW": 3.08}, "C-rich": {"r²SCAN": 2.0, "PBEsol": 2.81, "RPBE": 2.07, "optB86b-vdW": 2.48}}, "activation energy with equilibrium vacancies, eV": {"Ta-rich (where C vacancies cost nothing)": {"r²SCAN": 7.0, "PBEsol": 7.9, "RPBE": 6.69, "optB86b-vdW": 7.57}, "C-rich": {"r²SCAN": 6.37, "PBEsol": 7.47, "RPBE": 6.28, "optB86b-vdW": 6.98}}, "binding energy of the lowest pair, eV": {"r²SCAN": 0.32, "PBEsol": 0.29, "RPBE": 0.3, "optB86b-vdW": 0.29}, "activation energy at a fixed concentration of vacancies, eV": {"r²SCAN": 4.37, "PBEsol": 4.66, "RPBE": 4.21, "optB86b-vdW": 4.5}, "r²SCAN binding energy of a pair 5.46 Å apart, partly with the quicker settings, eV": 0.01, "the path's highest hop that moves the guest": {"in which": "the guest moves 2.61 Å", "its top over the lowest pair, eV": {"r²SCAN": 3.24, "PBEsol": 3.35, "RPBE": 3.01, "optB86b-vdW": 3.24}}, "directions": "That barrier is for travel in all three dimensions.", "agreement": "r²SCAN, PBEsol, RPBE and optB86b-vdW put the migration barrier from 4.51 to 4.94 eV, a spread of 9% of r²SCAN's value."}, "rates": {"about": "Each is log₁₀ of a rate in s⁻¹, as ν exp(−E/kT) with that functional's energy. ν is 3.5 THz, the frequency in a sine-shaped well of the limiting hop's r²SCAN height, length and mass. That leaves out the entropy and the number of equivalent hops, which can add two or more decades, and an error of 0.1 eV is 0.75 decades at 400 °C.", "one pair's passages over the highest saddle": {"100 °C": {"r²SCAN": -50.8, "PBEsol": -54.2, "RPBE": -48.3, "optB86b-vdW": -52.1}, "400 °C": {"r²SCAN": -22.6, "PBEsol": -24.5, "RPBE": -21.2, "optB86b-vdW": -23.3}, "800 °C": {"r²SCAN": -9.5, "PBEsol": -10.7, "RPBE": -8.6, "optB86b-vdW": -9.9}}}, "the lowest form, in r²SCAN": {"form": "The guest is on a site of Ta, 0.15 Å from its centre. Empty site: Ta (4.6 Å from the guest).", "guest's nearest atoms' distances, Å": {"C": [2.19, 2.19, 2.2, 2.23, 2.28, 2.28]}, "guest's Bader charge, e": 0.73, "guest's Bader volume, Å³": 13.5, "guest's moment, μB": 0.0, "relaxation volume, Å³": -3.7, "atoms around the guest (x y z from it, Å)": "C 0.12 2.18 -0.08; C 0.12 -0.08 2.19; C -2.19 -0.08 -0.08; C 2.23 -0.08 -0.07; C 0.11 -0.07 -2.28; C 0.11 -2.28 -0.07; Ta -2.09 2.11 -0.07; Ta -2.09 -0.07 2.11; Ta 0.10 2.13 2.14; Ta -2.11 -0.08 -2.27; Ta -2.11 -2.27 -0.07; Ta 0.10 2.14 -2.30; Ta 0.10 -2.31 2.15; Ta 2.39 2.09 -0.08; Ta 2.38 -0.08 2.10; Ta 0.11 -2.30 -2.30; Ta 2.39 -0.07 -2.26; Ta 2.39 -2.26 -0.07"}, "the highest saddle, in r²SCAN": {"on a hop in which": "an atom of Ta moves 3.0 Å", "that atom's nearest atoms' distances, Å": {"C": [1.95, 2.02, 2.15, 2.15]}, "guest's nearest atoms' distances, Å": {"C": [2.01, 2.1, 2.11, 2.36, 2.36]}, "guest's Bader charge, e": 0.55, "guest's Bader volume, Å³": 13.6, "guest's moment, μB": 0.0, "relaxation volume, Å³": 5.1, "atoms around the guest (x y z from it, Å)": "C 0.22 -1.98 0.22; C 0.22 0.35 -2.06; C -2.06 0.35 0.22; C 2.31 0.39 0.31; C 0.31 0.39 2.31; Ta 1.24 2.00 1.24; C -0.03 2.77 -0.03; Ta -1.97 0.33 -1.97; Ta -2.05 -1.91 0.23; Ta 0.23 -1.91 -2.05; Ta 0.22 -1.87 2.48; Ta 2.48 -1.87 0.22; Ta 2.43 0.43 -2.01; Ta -2.01 0.43 2.43; Ta 0.25 2.60 -2.07; Ta -2.07 2.60 0.25; C -2.01 -1.90 -2.01"}, "path": {"about": "Energies here are r²SCAN's with the quicker settings, over form A, which is the lowest with the final ones. These hops can be repeated without end, and each round advances the guest by 1.58 Å along [1 0 -1] on average.", "forms": {"A": {"energy, eV": 0.0, "form": "The guest is on a site of Ta, 0.15 Å from its centre. Empty site: Ta (4.6 Å from the guest)."}, "B": {"energy, eV": 0.3, "form": "The guest is on a site of Ta, 0.27 Å from its centre. Empty site: Ta (2.9 Å from the guest)."}}, "hops": [{"from": "B", "to": "B", "in which": "an atom of Ta moves 3.0 Å", "top, eV": 4.56}, {"from": "B", "to": "B", "in which": "the guest moves 2.61 Å", "top, eV": 3.26}]}, "run_times": ["r²SCAN relaxation of the perfect supercell, in our DFT code (128 atoms): 65 s on 16 vCPUs (AMD EPYC).", "r²SCAN single points at the full cutoff, on the fine mesh with a search for lower electronic states, and on the coarse mesh, in our DFT code, 2 runs (127 to 128 atoms): 830 to 2,599 s each on 32 vCPUs (Intel Xeon).", "single points in PBEsol, RPBE, optB86b-vdW, in our DFT code, 2 runs (127 to 128 atoms): 298 to 413 s each on 8 vCPUs (AMD EPYC, Intel Xeon).", "relaxations of a reference crystal or molecule in each functional, in our DFT code, 8 runs (1 to 8 atoms): 9 to 24 s each on 8 vCPUs (AMD EPYC).", "a search for forms and paths with the learned potential PET-OMat-S 1.0, which only proposes structures (127 atoms): 1,260 s on 8 vCPUs (AMD EPYC).", "a stretch of the search for the lowest path, which is many r²SCAN relaxations and elastic bands, in our DFT code (127 atoms): 407 s on one H100.", "r²SCAN single points at the full cutoff, on the fine mesh with a search for lower electronic states, and on the coarse mesh, in our DFT code, 4 runs (127 to 128 atoms): 37 to 71 s each on one H100.", "single points in PBEsol, RPBE, optB86b-vdW, in our DFT code, 2 runs (127 to 128 atoms): 19 to 22 s each on one H100.", "a search for single sites' forms with the learned potential PET-OMat-S 1.0, which only proposes structures, 2 runs (127 to 128 atoms): 73 to 352 s each on 4 vCPUs (AMD EPYC, Intel Xeon).", "r²SCAN relaxations of one site, in our DFT code, 2 runs (127 to 128 atoms): 231 to 320 s each on 8 vCPUs (AMD EPYC, AMD EPYC 9755)."]}